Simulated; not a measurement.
{"formula": "Sr4TiN4", "space_group": "P-1", "property": "spin–orbit splittings at the band edges", "method": {"name": "r²SCAN with spin–orbit coupling", "program": "dft", "known_error": "In our tests on 11 semiconductors with no atom heavier than tellurium, r²SCAN's split-off energies were typically 5% under the measured ones (in Carrier and Wei, arXiv:cond-mat/0403409), while its gaps are usually too narrow, and its spin splittings have had only one test against measurement (Sakano et al., arXiv:1205.3005)."}, "notes": ["The bands, and so the gap, were made self-consistent with spin–orbit coupling, with no atom moved.", "The crystal has an inversion, which with time reversal keeps every level twofold, so no band's spins are split.", "Coordinates of k are in the reciprocal axes of the conventional cell.", "The remaining notes are on the crystal's structure and ground state.", "The gap in r²SCAN is typically 20 to 30% too narrow, by our tests."], "structure": {"cell": {"a": 6.306, "b": 6.431, "c": 9.255, "alpha": 72.45, "beta": 80.3, "gamma": 67.82}, "sites": [["Sr", "2i", 0.2185, 0.4331, 0.3379], ["Sr", "2i", 0.2258, 0.9601, 0.1173], ["Sr", "2i", 0.2686, 0.7787, 0.5297], ["Sr", "2i", 0.2758, 0.5091, 0.9321], ["Ti", "2i", 0.2747, 0.1539, 0.7448], ["N", "2i", 0.0372, 0.2905, 0.8876], ["N", "2i", 0.0956, 0.1785, 0.583], ["N", "2i", 0.4645, 0.3494, 0.6913], ["N", "2i", 0.4684, 0.8365, 0.8507]], "relaxed_in": "r²SCAN", "starting_structure": "a calculated one from the Materials Project"}, "values": {"r²SCAN_gap_without_the_coupling_eV": 1.42, "r²SCAN_gap_with_the_coupling_eV": 1.42, "valence_top_at": "zone-boundary point k = (0.5, 0.5, 0)", "conduction_bottom_at": "Γ", "valence_spin_splitting_meV": 0, "valence_spin_splitting_coefficient_α_eV_Å": 0, "conduction_spin_splitting_meV": 0, "conduction_spin_splitting_coefficient_α_eV_Å": 0}, "ground_state": {"method": "r²SCAN", "program": "dft", "energy_above_hull_meV_per_atom": 0, "magnetic_order": "none"}, "notes_on_the_results": {"notes": ["Without the coupling, neither edge is a threefold level that lies clear of the other bands, so no split-off energy is given."]}, "run_times": {"this_property": ["r²SCAN+SOC single point with band energies (18 atoms, 32 k-points, with a search for the band edges over many further k-points): 24 s on 16 vCPUs (AMD EPYC)."]}}